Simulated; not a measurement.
{"material": "amorphous Al₀.₅Si₀.₅O₁.₀₇N₀.₄₆ on GaN", "family": "amorphous insulators on GaN and silicon carbide", "design": {"channel": "GaN", "host": "Al", "guest": "Si", "share": 0.5, "nitrogen": 0.3}, "what": "band alignment of amorphous Al₀.₅Si₀.₅O₁.₀₇N₀.₄₆ on GaN(0001)", "method": "The line-up is the mean of 10 stacks in r²SCAN, and the insulator's edges are the median of 6 vibrating cells in dielectric-dependent PBE0. All were quenched with the learned potential PET-MAD. The channel's edges are HSE06's, with spin–orbit coupling. The code is our DFT code, but for the channel's lattice and spin–orbit shift and the permittivity, which are VASP's. The interfaces are abrupt, with no interlayer. A stack has a gap if r²SCAN gives it over 0.3 eV at its one k-point. The others are averaged in, and the barriers are unsound if they are the majority. The optical permittivity is from r²SCAN in VASP.", "check_against_measurements": {"summary": "Barriers for holes were compared with 18 photoemission values from three groups, mostly of simple oxides on GaN. A change of insulator within one group's values was 0.63 eV off, against 1.03 eV for predicting no change, but among the metal oxides alone it was hardly better than predicting no change. Barriers for electrons failed the same check (1.6 eV off, no better than no change), and oxynitrides, the interface's own dipole and the other properties are unchecked.", "properties": {"barrier for holes": {"bar": "missed, with an error in a change of 0.63 eV, where 0.5 was allowed and predicting no change gives 1.03", "least_change_taken_as_resolved": "0.65 eV"}}, "failed": {"barrier for electrons": "an error in a change of 1.63 eV, against a bar of 0.50 and 1.60 for predicting no change"}}, "known_limit": "Against 12 measured cases on GaN and SiC, ten of this method's conduction edges were within about 0.8 eV, as often high as low. MgO's was about 3 eV too low, and that of an oxide of Al and Ti 1.5 eV too high. So a change in the barrier for electrons between insulators was no better than predicting none.", "caveats": ["By our own rule, a cell is partly crystallised if its cations' strongest Bragg peak is over half a perfect crystal's. Glassy ones have 0.15 to 0.4 of it, and some lie between.", "The hybrid's gaps of these glasses can miss those of real films by about 2 eV either way. Silica's is 9.9 eV against a measured 8.9 (Afanas'ev and Stesmans, 2000), and MgO's barriers on GaN are 2.3 eV for holes and 0.1 for electrons, against a measured 1.2 and 2.8 (Supardan and colleagues, 2019)."], "against_photoemission": "This very pair wasn't compared. In the check's Al₂O₃ on GaN, the insulator's conduction edge over the channel's valence edge is 0.13 eV above the median of 3 series of measurements (whose values span 0.8 eV), and the barrier for holes is within 0.1 eV of the median of 2 series of measurements (whose values span 0.8 eV). In the check's Al₀.₆₄Ti₀.₃₆O₁.₆₈ on GaN, the insulator's conduction edge over the channel's valence edge is 1.55 eV above one group's measured value, and the barrier for holes is 0.66 eV above one group's measured value. In the check's SiO₂ on GaN, the barrier for holes is within 0.1 eV of the median of 2 series of measurements (whose values span 1.2 eV). Nitrogen moves the valence edge, and this design may miss by another amount.", "percent_of_stacks_with_a_gap": 60.0, "channel_gap_ev": 3.154, "values": {"electron_barrier_ev": 2.838, "hole_barrier_ev": 0.423, "insulator_gap_ev": 6.415, "density_g_cm3": 2.552, "optical_permittivity": 2.743}, "standard_errors_of_sampling": {"electron_barrier_ev": 0.223, "hole_barrier_ev": 0.214, "insulator_gap_ev": 0.085, "density_g_cm3": 0.016, "optical_permittivity": 0.012}, "partly_crystallised_but_counted_with_the_rest": {"stacks": "0 of 10", "cells_of_the_glass": "0 of 6"}, "definitions": "The barrier for holes is the channel's valence edge less the insulator's, and that for electrons is the insulator's conduction edge less the channel's. By our own rule, the glass's valence edge passes over one filled level for every 20 anions, which in oxides usually puts it 0.2 to 0.7 eV under the highest, and with nitrogen can put it further. Its conduction edge passes over up to as many empty levels that are spread over fewer than ten atoms.", "run_times": ["r²SCAN and HSE06 on the channel's crystal in our DFT code (4 atoms): 11 s on 16 vCPUs (Intel Xeon).", "melt, quench and vibrations of the glass with PET-MAD, 6 runs (126 atoms): 1,967 to 2,327 s each on 4 vCPUs (Intel Xeon).", "r²SCAN relaxation of the glass in our DFT code, 6 runs (126 atoms): 115 to 253 s each on 16 vCPUs (AMD EPYC, Intel Xeon).", "levels of the glass in our DFT code, once with HSE06 and twice with dielectric-dependent PBE0, 6 runs (126 atoms): 173 to 290 s each on 16 vCPUs (AMD EPYC, Intel Xeon).", "melt and quench of the insulator on the channel with PET-MAD, 10 runs (307 atoms): 826 to 2,222 s each on 16 vCPUs (AMD EPYC, Intel Xeon).", "r²SCAN relaxation of the stack in our DFT code, 10 runs (397 atoms): 378 to 1,148 s each on 16 vCPUs (Intel Xeon)."]}